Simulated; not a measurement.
{"material": "amorphous Fe₄₅B₂₇Co₁₅Ta₁₃", "nominal_atomic_percent": {"B": 27.0, "Co": 15.0, "Fe": 45.0, "Ta": 13.0}, "how_its_cells_were_made": "The learned potential PET-OMat-S 1.0 cooled 4 melts of about 100 atoms (starting temperature 3700 to 4400 K) at 100 to 120 K/ps, with its pressure corrected to DFT's, to 45% of their starting temperature, and then to 300 K in a few ps. VASP, in r²SCAN at one k-point, with collinear spin from a ferromagnetic start, then relaxed each glass's atoms and volume at 0 K. So fast a quench leaves more disorder than a real glass has, and the composition may really crystallise or unmix.", "cell": "Number 4 of 4. One cell's values scatter about the glass's.", "atoms_in_the_cell": {"B": 28, "Co": 15, "Fe": 46, "Ta": 13}, "structure": {"method": "A learned potential's quench, relaxed in r²SCAN by VASP.", "cubic_cell_side_angstrom": 10.262, "positions_angstrom": {"B": [[7.41, 9.53, 1.34], [3.23, 2.77, 8.12], [0.7, 3.01, 5.62], [8.08, 5.36, 1.91], [3.35, 1.21, 7.41], [7.26, 2.28, 6.58], [5.2, 9.97, 3.9], [9.37, 10.25, 4.47], [8.06, 6.05, 6.95], [5.61, 7.07, 2.22], [4.09, 0.73, 1.45], [8.78, 1.78, 3.82], [9.21, 8.41, 1.96], [6.55, 2.7, 0.6], [7.04, 6.8, 9.77], [3.79, 6.25, 4.68], [6.49, 6.51, 7.62], [5.66, 7.35, 0.45], [9.53, 4.45, 1.81], [9.3, 4.25, 8.73], [3.4, 3.61, 2.5], [5.99, 8.26, 7.72], [3.68, 4.66, 0.98], [2.18, 7.98, 9.76], [0.42, 4.76, 5.68], [4.18, 8.29, 7.3], [0.92, 9.33, 9.92], [1.13, 7.75, 6.75]], "Co": [[5.03, 6.21, 8.97], [5.46, 1.69, 5.14], [5.48, 3.45, 3.17], [7.81, 3.26, 2.43], [6.67, 8.93, 9.77], [2.05, 3.75, 4.07], [0.55, 6.8, 5.04], [4.78, 6.56, 6.39], [2.37, 5.5, 5.93], [0.17, 8.79, 3.52], [9.43, 2.19, 8.34], [8.3, 3.77, 0.23], [7.5, 5.19, 8.7], [4.66, 7.85, 3.81], [4.55, 2.65, 1.17]], "Fe": [[8.72, 5.74, 5.07], [2.75, 9.71, 0.57], [0.98, 1.23, 9.75], [0.39, 7.74, 8.74], [10.07, 5.99, 7.41], [8.8, 0.29, 2.53], [9.55, 6.47, 2.89], [6.43, 4.47, 6.63], [2.9, 7.99, 5.62], [9.12, 9.01, 0.0], [3.72, 1.76, 3.55], [0.58, 10.2, 1.56], [7.37, 3.13, 4.7], [5.0, 3.56, 9.35], [1.9, 5.79, 9.76], [5.37, 9.14, 5.76], [4.12, 5.46, 2.92], [2.93, 2.69, 5.96], [0.32, 3.51, 10.26], [7.39, 0.44, 5.05], [3.5, 1.26, 9.53], [2.13, 6.98, 3.44], [3.38, 0.27, 5.56], [4.91, 10.17, 7.84], [5.17, 2.31, 7.32], [9.79, 3.84, 3.99], [0.97, 7.77, 1.26], [1.06, 9.66, 5.57], [4.32, 8.53, 9.44], [7.51, 7.35, 1.42], [7.14, 2.79, 8.64], [2.62, 3.5, 9.93], [4.51, 4.21, 5.1], [1.23, 1.4, 6.96], [0.92, 1.35, 4.09], [2.2, 1.88, 1.67], [10.12, 2.38, 2.05], [5.77, 0.84, 10.06], [5.25, 9.13, 1.68], [9.93, 10.05, 8.16], [8.15, 7.72, 8.25], [6.95, 7.41, 5.85], [8.85, 3.92, 6.68], [9.33, 1.53, 5.92], [2.69, 6.88, 7.88], [3.84, 4.65, 7.56]], "Ta": [[6.32, 1.15, 2.47], [2.78, 9.56, 3.12], [6.59, 5.69, 3.78], [9.37, 6.12, 0.06], [8.42, 1.2, 0.2], [6.05, 5.06, 0.92], [7.32, 8.62, 3.58], [9.18, 8.46, 6.06], [1.47, 4.92, 1.9], [3.51, 7.06, 1.16], [7.39, 0.13, 7.68], [2.29, 9.52, 7.99], [1.19, 3.89, 7.82]]}}, "density": {"method": "The volume that VASP's r²SCAN gave after the learned potential's quench.", "known_error": "Against 31 measured amorphous metals it was 3% high on average, and its root-mean-square error in a change was 9%.", "g_per_cm3": 9.38}}